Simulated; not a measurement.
{"formula": "Tl3Dy2ErTe6", "space_group": "C2/m", "property": "band gap", "method": {"name": "HSE06, without phonons or spin–orbit coupling, but for the values that name the coupling", "program": "our DFT code", "known_error": "In our tests on six semiconductors with 4f electrons in the core, HSE06's gap was narrower than the measured one, mostly an edge of absorption, by 0.35 eV on average and by up to 0.6."}, "notes": ["HSE06's band edges were sought on its k-mesh, at points where the ground state's bands lie at or near their edges, and where its own levels pointed to a narrower gap. So a place that symmetry doesn't fix is usually taken from those bands, and is only rough.", "Real 4f levels can lie within the gap, and absorb light below it.", "Coordinates of k are in the reciprocal axes of the conventional cell.", "The remaining notes are on the crystal's structure and ground state.", "Dy and Er are calculated as trivalent, with their 4f electrons held in the core, so those moments and levels are left out. Their PAW files are pslibrary's, regenerated with an added f projector that was set by agreement with VASP.", "The ground state's values with spin–orbit coupling are our DFT code's without it, plus the changes that VASP finds in r²SCAN, since our DFT code can't add it with our PAW files that hold 4f electrons in the core."], "caution": "The crystal's structure or ground state is in some doubt; see the notes after the results.", "structure": {"cell": {"a": 7.603, "b": 13.168, "c": 8.478, "beta": 107.39}, "sites": [["Tl", "2a", 0, 0, 0], ["Tl", "4g", 0, 0.3326, 0], ["Dy", "4h", 0, 0.1666, 0.5], ["Er", "2d", 0, 0.5, 0.5], ["Te", "4i", 0.2404, 0, 0.715], ["Te", "8j", 0.2371, 0.3343, 0.7143]], "relaxed_in": "r²SCAN+rVV10", "starting_structure": "a calculated one from the Alexandria database"}, "values": {"band_gap_eV": 0.95, "gap_type": "indirect", "valence_top_at": "zone-boundary point k = (0, 0, 0.5)", "conduction_bottom_at": "near k = (0.07, 1, −0.13)", "least_direct_gap_eV": 1.57, "least_direct_gap_at": "near k = (0, 0.1, 0.5)", "band_gap_with_spin_orbit_eV": 0.82, "least_direct_gap_with_spin_orbit_eV": 1.32}, "ground_state": {"method": "r²SCAN+rVV10", "program": "our DFT code", "energy_above_hull_meV_per_atom": 0, "band_gap_eV": 0.74, "band_gap_with_spin_orbit_eV": 0.61, "magnetic_order_without_4f_moments": "none"}, "notes_on_the_results": {"notes": ["The gap with spin–orbit coupling is HSE06's, less the 0.13 eV that the coupling takes from the gap in VASP's r²SCAN on this structure. That is only an estimate, and may be too wide, since VASP's band edges weren't searched for. The least direct gap with it is estimated in the same way. The coupling can't be added in our DFT code, since our PAW files with 4f electrons in the core are only scalar-relativistic.", "The remaining notes are on the crystal's structure and ground state.", "The ground state's band edges weren't searched for again with spin–orbit coupling, so its gap with that may be too wide."]}, "run_times": {"this_property": ["Our DFT code, HSE06 single point with band energies (12 atoms, 36 k-points, bands at 7 k-points): 6.1 min on 16 vCPUs (Intel Xeon)."]}}